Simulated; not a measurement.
{"formula": "Co3N", "space_group": "P6_322", "property": "shifts of the vibrations at Γ with pressure", "method": {"name": "harmonic modes at Γ, from force constants by displacements in r²SCAN, in cells with 2% less and more volume, with the shape and atoms relaxed, in the same magnetic order", "program": "The DFT code, with our own scripts for the modes and their slopes", "known_error": "In our only test on a metal, Sb, the slope was nearly twice the measured one, while in 14 insulators without moments, half of 62 measured slopes, all under 10 cm⁻¹ per GPa, were met within 0.4."}, "notes": ["A Grüneisen parameter is −d ln ν/d ln V, and a slope is that times the frequency over the bulk modulus, both at zero pressure and 0 K.", "In our tests, two codes' Grüneisen parameters differed by up to 0.15 for lines above 170 cm⁻¹, and mostly by up to 0.4 for those from 90 to 150, and none under 90 was compared. For a line near 90 cm⁻¹ that pressure softens fast, they were −5.9 and −4.4.", "The magnetic order lowers the symmetry, and so splits some lines. Their means are given.", "The k-points can move a metal's low modes far: in our tests a denser mesh raised one by half in one metal, and made a large imaginary one real in another.", "The remaining notes are on the crystal's structure and ground state.", "r²SCAN can give a metal moments that are too large, or that the real one lacks, and can choose the wrong order.", "r²SCAN puts the magnetic metals Cr, Fe and Co too low in energy beside many of their compounds, so this crystal's energy above the hull may be too high."], "caution": "Some of these results are doubtful; see the notes after them.", "structure": {"cell": {"a": 4.538, "c": 4.339}, "sites": [["Co", "6g", 0.3263, 0, 0], ["N", "2c", "1/3", "2/3", 0.25]], "relaxed_in": "r²SCAN", "starting_structure": "a calculated one from the Materials Cloud three-dimensional crystals database, as copied in the data set Massive Atomic Diversity"}, "values": {"highest_mode_slope_cm-1_per_GPa": 3.7, "highest_mode_gruneisen_parameter": 1.26, "least_gruneisen_parameter_of_modes_from_50_cm-1": 0.49, "modes": [{"frequency_cm-1": 147, "symmetry": "E2", "allowed_in": "Raman", "gruneisen_parameter": 0.9, "slope_cm-1_per_GPa": 0.6, "kinetic_energy_and_motion": "Co 98%"}, {"frequency_cm-1": 163, "symmetry": "E1", "allowed_in": "Raman and infrared", "gruneisen_parameter": 1.7, "slope_cm-1_per_GPa": 1.4, "kinetic_energy_and_motion": "Co 100%"}, {"frequency_cm-1": 177, "symmetry": "E2", "allowed_in": "Raman", "gruneisen_parameter": 2.0, "slope_cm-1_per_GPa": 1.8, "kinetic_energy_and_motion": "Co 98%"}, {"frequency_cm-1": 194, "symmetry": "B1", "allowed_in": "neither Raman nor infrared", "gruneisen_parameter": 2.59, "slope_cm-1_per_GPa": 2.5, "kinetic_energy_and_motion": "Co 98%"}, {"frequency_cm-1": 199, "symmetry": "A2", "allowed_in": "infrared", "gruneisen_parameter": 0.49, "slope_cm-1_per_GPa": 0.5, "kinetic_energy_and_motion": "Co 92%"}, {"frequency_cm-1": 205, "symmetry": "B2", "allowed_in": "neither Raman nor infrared", "gruneisen_parameter": 1.91, "slope_cm-1_per_GPa": 1.9, "kinetic_energy_and_motion": "Co 100%"}, {"frequency_cm-1": 210, "symmetry": "E1", "allowed_in": "Raman and infrared", "gruneisen_parameter": 1.9, "slope_cm-1_per_GPa": 2.0, "kinetic_energy_and_motion": "Co 95%"}, {"frequency_cm-1": 248, "symmetry": "A1", "allowed_in": "Raman", "gruneisen_parameter": 2.81, "slope_cm-1_per_GPa": 3.5, "kinetic_energy_and_motion": "Co 100%"}, {"frequency_cm-1": 257, "symmetry": "E2", "allowed_in": "Raman", "gruneisen_parameter": 1.76, "slope_cm-1_per_GPa": 2.2, "kinetic_energy_and_motion": "Co 97%"}, {"frequency_cm-1": 357, "symmetry": "B2", "allowed_in": "neither Raman nor infrared", "gruneisen_parameter": 1.37, "slope_cm-1_per_GPa": 2.4, "kinetic_energy_and_motion": "Co 100%"}, {"frequency_cm-1": 563, "symmetry": "E2", "allowed_in": "Raman", "gruneisen_parameter": 1.21, "slope_cm-1_per_GPa": 3.4, "kinetic_energy_and_motion": "N 93%; stretches Co–N"}, {"frequency_cm-1": 572, "symmetry": "E1", "allowed_in": "Raman and infrared", "gruneisen_parameter": 1.5, "slope_cm-1_per_GPa": 4.3, "kinetic_energy_and_motion": "N 87%; stretches Co–N"}, {"frequency_cm-1": 590, "symmetry": "A2", "allowed_in": "infrared", "gruneisen_parameter": 1.35, "slope_cm-1_per_GPa": 3.9, "kinetic_energy_and_motion": "N 84%, Co 16%; stretches Co–N"}, {"frequency_cm-1": 601, "symmetry": "B1", "allowed_in": "neither Raman nor infrared", "gruneisen_parameter": 1.26, "slope_cm-1_per_GPa": 3.7, "kinetic_energy_and_motion": "N 98%; stretches Co–N"}], "bulk_modulus_GPa": 202, "percent_change_of_axes_for_1_percent_of_volume": {"a": 0.36, "c": 0.28}}, "ground_state": {"method": "r²SCAN", "program": "dft", "energy_above_hull_meV_per_atom": 174, "magnetic_order": "antiferromagnetic"}, "notes_on_the_results": {"notes": ["If it's really a metal, free electrons largely hide the infrared lines.", "A separate calculation of its harmonic spectrum, by frozen waves, found no imaginary mode at its own wavevectors.", "The remaining notes are on the crystal's structure and ground state.", "In its magnetic order, a distortion shifts atoms by up to 0.03 Å, which is averaged out in the structure that is given."]}, "run_times": {"this_property": ["r²SCAN relaxation in a fixed cell, 5 runs (16 atoms, 600 k-points, spin-polarised): from 28 s (1 step) to 66 s (5 steps) on 16 vCPUs (AMD EPYC), summing to 3.8 min.", "r²SCAN finite-difference Γ-point phonons with their ground state, 3 runs (16 atoms, 600 k-points, spin-polarised): 76 to 93 min each on 16 vCPUs (AMD EPYC), summing to 4.3 h.", "Together these used 69 vCPU-hours."]}}